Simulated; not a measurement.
{"formula": "CaPt4Sn", "space_group": "F-43m", "property": "Bader charges", "method": {"name": "r²SCAN, with Bader's analysis of the density", "program": "our DFT code", "known_error": "In our tests on over 100 crystals, our DFT code's and VASP's mean charges of an element differed by 0.01 e in the median, and by about 0.3 e at most, in perchlorates, where our DFT code's match a calculation with all the electrons."}, "notes": ["A Bader charge is not an oxidation state: in a salt it's usually smaller, and in an alloy it also counts how the atoms share the space.", "Our own script averages the atoms' charges, and gives any maximum of the density on a bond between two like atoms of a non-metal or metalloid to those atoms.", "Electrons between the atoms, as in an electride, count as an atom's unless the density has a maximum there.", "The values leave out spin–orbit coupling."], "values": {"mean_charges_e": {"Ca": 1.43, "Pt": -0.54, "Sn": 0.75}, "mean_basin_volumes_Å3": {"Ca": 12.2, "Pt": 19.6, "Sn": 19.8}}, "structure": {"cell": {"a": 7.609}, "sites": [["Ca", "4a", 0, 0, 0], ["Pt", "16e", 0.6248, 0.6248, 0.6248], ["Sn", "4c", 0.25, 0.25, 0.25]], "relaxed_in": "r²SCAN", "starting_structure": "a calculated one from the Alexandria database"}, "ground_state": {"method": "r²SCAN", "program": "our DFT code", "energy_above_hull_meV_per_atom": 114, "magnetic_order": "none"}, "run_times": {"this_property": ["Our DFT code, r²SCAN single point with Bader charges (6 atoms, 9×9×9 k-mesh): 11 s on 4 vCPUs (AMD EPYC)."]}}